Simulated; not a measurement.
{"formula": "ZrTaSi", "space_group": "Pnma", "property": "electric field gradients and quadrupole couplings", "method": {"name": "r²SCAN", "program": "our DFT code", "known_error": "In our tests on 74 crystals, 83 quadrupole couplings of various elements lay typically 10% from the measured ones, and within 25% four times in five, though small ones can be far off."}, "notes": ["The gradients are for atoms at rest. Vzz is the tensor's principal value of largest size. A coupling is the size of eQVzz/h, for the isotope's tabulated quadrupole moment Q (Stone, IAEA, INDC(NDS)-0833, 2021).", "Spin–orbit coupling is left out, which can move the gradients at and beside Ta. In our tests it moved some heavy elements' by next to nothing, and Bi's in Bi₂Se₃ by over half."], "caution": "Some of these results are doubtful; see the notes after them.", "structure": {"cell": {"a": 6.993, "b": 3.636, "c": 8.459}, "sites": [["Zr", "4c", 0.0419, 0.25, 0.1676], ["Ta", "4c", 0.1323, 0.25, 0.56], ["Si", "4c", 0.2558, 0.25, 0.8598]], "relaxed_in": "r²SCAN", "starting_structure": "a calculated one from the Open Quantum Materials Database"}, "values": {"sites": {"Zr": {"Vzz_1e21_V_per_m2": 1.61, "asymmetry": 0.1, "isotope": "91Zr", "quadrupole_coupling_size_MHz": 6.85, "highest_NQR_line_MHz": 2.05}, "Ta": {"Vzz_1e21_V_per_m2": -9.09, "asymmetry": 0.54, "Vzz_axis": "at 80° to its shortest bond (to Si)", "isotope": "181Ta", "quadrupole_coupling_size_MHz": 696, "highest_NQR_line_MHz": 145}, "Si": {"Vzz_1e21_V_per_m2": -1.48, "asymmetry": 0.49}}}, "ground_state": {"method": "r²SCAN", "program": "our DFT code", "energy_above_hull_meV_per_atom": 0, "magnetic_order": "none"}, "notes_on_the_results": {"notes": ["By Löwdin's projections, Ta's d orbitals hold 4.17 electrons, and dxy + dx²−y² − (dxz + dyz)/2 − dz² is −0.08, with z along the axis of Vzz. These counts move charge from anions to cations, so they compare only between sites with like neighbours, and to about 0.03 electron. A positive imbalance makes Vzz more positive, but uneven p orbitals, which aren't counted, often outweigh it.", "At Zr and Si, a coarser mesh of k-points may change the gradient by up to a quarter, or by 0.04 × 10²¹ V/m² where it is small.", "The remaining notes are on the crystal's structure and ground state.", "An estimate puts this formula's other structure higher. It rests on a stored DFT result in VASP's r²SCAN+rVV10, shifted by a fit to the scale of our DFT code's r²SCAN. Only the shift depends on a structure that a learned potential relaxed."]}, "run_times": {"this_property": ["Our DFT code, r²SCAN single point with electric field gradients (12 atoms, 910 k-points): 17 s on 16 vCPUs (AMD EPYC).", "Our DFT code, r²SCAN single point with electric field gradients (12 atoms, 400 k-points): 22 s on 4 vCPUs (AMD EPYC).", "Our DFT code, r²SCAN single point (12 atoms, 400 k-points): 35 s on 4 vCPUs (AMD EPYC).", "Together these used 8.3 vCPU-minutes."]}}